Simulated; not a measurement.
{"formula": "Si", "space_group": "Fd-3m", "property": "an insulator's quasiparticle gap, as photoemission measures it", "method": {"name": "a repeat of G₀W₀, starting from the crystal as relaxed in r²SCAN", "program": "VASP 6.6.1", "settings": {"start": "r²SCAN"}, "as_run": ["G₀W₀ was repeated only on a coarser k-mesh and with the smaller bases, with no estimate of the repeat's own error. The corrections for finer meshes and for the largest basis are our DFT code's in both results, and are unchecked."], "by_quantity": ["band gap, least direct gap: G₀W₀ from r²SCAN"], "the_first_calculation_in_general": "One step of many-body perturbation theory corrects a starting functional's band edges for screened exchange and correlation. Excitons, phonons and spin–orbit coupling, which usually lower absorption edges, are left out. Started from r²SCAN it averaged 0.1 eV above 24 simple solids' measured gaps, and started from HSE06 0.3, scattering by 0.2. From r²SCAN, shallow filled d levels left gaps too narrow, by 1.4 eV in CuCl and 0.5 in ZnO, probably partly because our basis is incomplete. Our DFT code calculates the quasiparticle levels. Our own scripts extrapolate them in plane waves and k-points, interpolate the corrections onto the crystal's denser bands, and for heavy atoms may estimate spin–orbit coupling from its effect in r²SCAN."}, "caution": "Some of these results are doubtful; see the notes after them.", "structure": {"origin_choice": 2, "cell": {"a": 5.444}, "sites": [["Si", "8a", 0.125, 0.125, 0.125]], "relaxed_in": "r²SCAN", "starting_structure": "a measured one from the Crystallography Open Database"}, "values": {"band_gap_by_G₀W₀_from_r²SCAN_in_eV": 1.33, "least_direct_gap_by_G₀W₀_from_r²SCAN_in_eV": 3.42, "excess_of_the_least_direct_gap_over_the_band_gap_by_G₀W₀_from_r²SCAN_in_eV": 2.09}, "notes_on_the_results": {"notes": ["VASP repeated G₀W₀ from r²SCAN on the ground state's structure, with its own PAW files, on 128 k-points. A band edge lies off that mesh, so the two codes are taken to differ there as they do on it. VASP also repeated the runs that extrapolate the basis, up to a cutoff of 400 eV in the screening, on a coarse mesh. The corrections for finer meshes and higher cutoffs are our DFT code's.", "Band gap by G₀W₀: 1.33 eV with VASP's runs in place of those of our DFT code, against 1.33 from our DFT code alone. The least direct gap is 3.42 eV, against 3.39.", "G₀W₀ was repeated only on a coarser k-mesh and with the smaller bases, with no estimate of the repeat's own error. The corrections for finer meshes and for the largest basis are our DFT code's in both results, and are unchecked."]}, "run_times": {"this_calculation": ["VASP, G₀W₀@r²SCAN quasiparticle energies with their ground state, 4 runs (2 atoms): from 12 s (2×2×2 k-mesh, 96 bands, 100 eV screening cutoff) to 60 s (2×2×2 k-mesh, 736 bands, 400 eV screening cutoff) on 16 vCPUs (AMD EPYC), summing to 2.2 min."]}}